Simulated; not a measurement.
{"material": "amorphous Fe₆₈P₁₉B₁₃", "nominal_atomic_percent": {"B": 13.0, "Fe": 68.0, "P": 19.0}, "how_its_cells_were_made": "The learned potential PET-OMat-S 1.0 cooled 4 melts of about 100 atoms (starting temperature 2300 to 2600 K) at 64 to 70 K/ps, with its pressure corrected to DFT's, to 45% of their starting temperature, and then to 300 K in a few ps. VASP, in r²SCAN at one k-point, with collinear spin from a ferromagnetic start, then relaxed each glass's atoms and volume at 0 K. So fast a quench leaves more disorder than a real glass has, and the composition may really crystallise or unmix.", "cell": "Number 4 of 4. One cell's values scatter about the glass's.", "atoms_in_the_cell": {"B": 13, "Fe": 68, "P": 19}, "structure": {"method": "A learned potential's quench, relaxed in r²SCAN by VASP.", "cubic_cell_side_angstrom": 10.285, "positions_angstrom": {"B": [[9.08, 9.15, 6.2], [3.65, 5.4, 6.29], [4.98, 0.11, 6.74], [4.55, 7.24, 3.78], [3.35, 9.6, 0.55], [2.98, 6.63, 9.69], [1.62, 4.07, 8.13], [4.78, 5.43, 7.67], [9.04, 3.82, 7.91], [4.93, 4.36, 1.44], [3.26, 9.68, 6.63], [4.14, 6.89, 8.41], [9.53, 5.75, 5.42]], "Fe": [[6.22, 6.83, 8.38], [7.9, 1.73, 4.16], [5.92, 1.75, 7.66], [5.16, 3.92, 6.09], [4.31, 2.86, 0.08], [4.76, 8.58, 7.5], [2.26, 3.83, 6.14], [7.85, 3.2, 6.31], [2.37, 7.62, 3.53], [1.46, 1.81, 3.06], [2.5, 10.2, 4.51], [10.03, 5.73, 3.4], [3.76, 3.57, 8.09], [4.12, 8.9, 2.42], [6.49, 10.14, 2.9], [0.42, 6.53, 9.45], [3.76, 2.74, 4.25], [2.46, 8.43, 8.35], [1.49, 9.86, 1.81], [5.9, 1.32, 5.32], [7.94, 0.09, 9.33], [8.28, 2.45, 9.03], [0.05, 2.57, 7.08], [8.74, 7.12, 7.0], [3.85, 6.29, 1.8], [3.93, 0.45, 8.78], [0.07, 5.06, 7.16], [2.52, 5.81, 7.86], [2.18, 7.78, 0.82], [4.74, 5.4, 9.94], [4.72, 9.17, 4.98], [9.26, 10.22, 2.64], [6.6, 7.88, 4.1], [6.75, 3.98, 0.6], [7.73, 1.51, 1.37], [5.61, 2.45, 2.35], [9.97, 3.66, 4.85], [6.13, 7.68, 1.71], [5.37, 6.64, 5.79], [7.66, 5.4, 4.81], [1.51, 0.37, 7.2], [1.32, 6.03, 5.29], [3.58, 5.44, 4.29], [9.92, 7.82, 1.93], [9.92, 9.06, 8.11], [8.37, 7.89, 9.72], [9.16, 7.75, 4.51], [5.47, 0.03, 0.65], [3.13, 7.58, 5.93], [3.43, 1.07, 1.66], [6.26, 4.03, 8.51], [4.49, 8.07, 10.11], [8.96, 5.62, 0.99], [0.12, 3.96, 9.51], [5.68, 5.31, 3.17], [1.93, 2.21, 8.83], [3.19, 3.83, 2.18], [3.56, 1.6, 6.5], [8.37, 5.42, 8.87], [0.86, 8.73, 5.86], [2.35, 4.65, 10.18], [8.41, 0.89, 6.85], [10.22, 1.53, 0.64], [1.67, 0.01, 9.77], [9.97, 0.53, 5.02], [6.99, 9.16, 6.88], [8.09, 3.96, 2.83], [0.52, 3.84, 1.95]], "P": [[8.9, 3.4, 0.73], [7.05, 5.45, 6.91], [6.85, 6.2, 0.14], [1.53, 1.86, 5.39], [7.81, 9.39, 1.19], [7.91, 6.48, 2.85], [1.97, 2.5, 0.74], [0.28, 8.68, 10.24], [6.25, 8.98, 9.09], [6.42, 3.41, 4.33], [10.07, 1.01, 8.71], [4.5, 0.66, 3.55], [0.58, 9.07, 3.68], [0.88, 7.13, 7.29], [0.97, 5.93, 1.37], [9.56, 2.14, 2.86], [1.72, 4.31, 3.82], [7.78, 9.84, 4.8], [6.26, 1.92, 9.92]]}}, "density": {"method": "The volume that VASP's r²SCAN gave after the learned potential's quench.", "known_error": "Against 31 measured amorphous metals it was 3% high on average, and its root-mean-square error in a change was 9%.", "g_per_cm3": 6.91}}